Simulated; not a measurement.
{"formula": "TlInPaCl6", "space_group": "P-31c", "property": "relaxed structure and formation energy", "method": {"name": "r²SCAN+rVV10", "program": "dft", "known_error": "On compounds of Pa to Cm in our tests, with or without rVV10, it missed over 50 measured formation enthalpies by 0.07 to 0.08 eV per atom and 147 volumes by 2.2% on average. Its competing phases and elements may have used any of our builds. Put on one zero, their energies agreed within 0.13 meV per atom in nine of ten, but about one magnetic run in fifty ended in another state."}, "notes": ["A learned potential took the relaxation's first steps, and DFT finished it. No distortion of lower symmetry was looked for, except any that an order of spins or orbitals brings, so the crystal may be unstable against one.", "The values with spin–orbit coupling rest on a further run, with no atom moved and the spins started along c. All the others leave it out. With Pa to Cm we haven't tested the coupling's effect on the formation energy against measurement, and it can differ much between functionals and between programs.", "The hull is built from a list of measured and predicted phases of these elements, in the same method. Most of those were relaxed by a learned potential and then loosely by DFT, which in a few left the potential's cell as it was.", "In our tests the cohesive energies of Th to Cm missed by up to 1 eV per atom.", "Without spin–orbit coupling, which lowers free atoms of Tl, Pb, Bi and Po, the cohesive energy is too high.", "Our list of phases has no other structure of this formula, so none was compared.", "Few compounds of Pa have been made, so a missing competing phase is likelier than usual.", "A partly filled 5f shell has several states in r²SCAN, and a calculation can end in one that is up to 0.1 eV per atom above the lowest, with another gap and another ranking of the magnetic orders.", "The moments on protactinium are the spins alone, without the orbital moment, which opposes the spin and is usually as large or larger. The real moments on protactinium, and their order, may be quite different, or they may vanish.", "Protactinium has no stable isotope, so this crystal is radioactive.", "With spin–orbit coupling a gap in r²SCAN+rVV10 is usually too narrow, so it needn't be nearer the real one than the gap without.", "r²SCAN+rVV10 can choose the wrong magnetic order, or give one to a crystal that really has none."], "caution": "Some of these results are doubtful; see the notes after them.", "values": {"formation_energy_eV_per_atom": -1.749, "energy_above_hull_meV_per_atom": 36, "cohesive_energy_eV_per_atom": 3.94, "band_gap_eV": 1.3, "gap_is_direct": true, "least_direct_gap_eV": 1.3, "density_g_per_cm3": 4.16, "volume_Å3_per_atom": 33.86, "magnetic_order": "ferromagnetic", "kind_of_order_is_decided_in_this_method": false, "net_moment_μB_per_formula_unit": 1.0, "formation_energy_with_spin_orbit_eV_per_atom": -1.724, "band_gap_with_spin_orbit_eV": 1.0, "dimensions_of_bonding": 3, "is_polar": false, "nearest_neighbours_Å": {"Pa–Cl": 2.65, "In–Cl": 3.15, "Tl–Cl": 3.17}, "neighbours": {"Tl": "6 Cl at 3.17 Å [TlCl₆ octahedron, angles 79 to 101°]", "In": "6 Cl at 3.15 Å [InCl₆ octahedron, angles 71 to 100°]", "Pa": "6 Cl at 2.65 Å [PaCl₆ octahedron]", "Cl": "1 Pa at 2.65 Å, 1 In at 3.15 Å and 1 Tl at 3.17 Å"}, "lowest_mixture_of_other_formulas": [{"formula": "Tl2PaCl6", "space_group": "P2_1/c", "share_of_atoms": 0.5, "formation_energy_eV_per_atom": -1.845, "structure_is_from": "Alexandria"}, {"formula": "PaCl4", "space_group": "I4_1/a", "share_of_atoms": 0.278, "formation_energy_eV_per_atom": -2.297, "structure_is_by_analogy": true}, {"formula": "In7Cl9", "space_group": "Pa-3", "share_of_atoms": 0.198, "formation_energy_eV_per_atom": -1.137, "structure_is_from": "the Materials Project"}, {"formula": "In", "share_of_atoms": 0.025}], "energy_above_that_mixture_meV_per_atom": 36}, "structure": {"cell": {"a": 7.775, "c": 11.642}, "sites": [["Tl", "2b", 0, 0, 0], ["In", "2c", "1/3", "2/3", 0.25], ["Pa", "2d", "2/3", "1/3", 0.25], ["Cl", "12i", 0.0477, 0.3852, 0.6234]], "relaxed_in": "r²SCAN+rVV10", "before_relaxation": {"source": "a calculated one from the Alexandria database", "space_group": "P-31c", "cell": {"a": 7.817, "c": 12.692}, "sites": [["Tl", "2b", 0, 0, 0], ["In", "2c", "1/3", "2/3", 0.25], ["Pa", "2d", "2/3", "1/3", 0.25], ["Cl", "12i", 0.0508, 0.3869, 0.6318]]}}, "notes_on_the_results": {"notes": ["Through its 6 Cl, Tl shares corners with 6 In and 6 Pa. Through its 6 Cl, In shares edges with 3 Pa, and corners with 6 Tl. Through its 6 Cl, Pa shares edges with 3 In, and corners with 6 Tl.", "The formation energy is relative to hcp Tl, fcc In, tetragonal Pa and Cl₂ molecules.", "The PaCl₄ in the mixture lies 2 meV per atom below a measured form, which is in space group I4_1/amd (COD 4031206).", "The magnetic order is undecided, since the lowest states are too close to rank with confidence. The spins lie 7.4 Å or more apart and hardly couple, so they would be paramagnetic at all but the lowest temperatures.", "The band gap is direct, at M. Both edges of the gap belong to the majority spin. The valence bands are as high at Γ, to within 0.01 eV. r²SCAN puts the filled 5f levels of protactinium too high and the empty ones too low, so the real gap may be much wider than r²SCAN's, as it was by 1.5 to 2 eV in our tests of three dioxides."]}, "run_times": {"relaxation_and_ground_state": ["The learned potential PET-MAD, first guess at the structure, which DFT may not use (18 atoms): 11 s on 4 vCPUs (AMD EPYC).", "r²SCAN+rVV10 single point, 4 runs (18 atoms, 18 k-points): from 21 s (light settings) to 59 s (spin-polarised) on 4 vCPUs (Intel Xeon), summing to 2.4 min.", "r²SCAN+rVV10 single point, 7 runs (spin-polarised, light settings): from 7 s (18 atoms, 48 k-points) to 49 s (36 atoms, 24 k-points) on 16 vCPUs, summing to 2.4 min.", "r²SCAN+rVV10 relaxation, 3 runs (18 atoms, spin-polarised): from 22 s to 35 s (both of those: 81 k-points, 2 steps) on 16 vCPUs (Intel Xeon), summing to 91 s.", "r²SCAN+rVV10 single point with band energies, 3 runs (18 atoms, spin-polarised): from 14 s (12 k-points, bands at 10 k-points) to 48 s (81 k-points, bands at 33 k-points) on 16 vCPUs (Intel Xeon), summing to 80 s.", "r²SCAN+rVV10+SOC single point with band energies, 2 runs (18 atoms, 12 k-points): 18 s (bands at 10 k-points) and 22 s (with a search for the band edges over many further k-points) on 16 vCPUs (AMD EPYC).", "Together these used 1.7 vCPU-hours."]}}